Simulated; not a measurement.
{"material": "amorphous SiO₂/largely crystalline HfO₂ with an oxide layer of 50% Al and 50% Ca, at 3.6×10¹⁴ cations/cm²", "family": "thinner and thicker dipole layers between amorphous silica and largely crystalline hafnia", "design": {"dopant": "Al", "codopant": "Ca", "share": 50, "cations": 4}, "added_cations_1e14_per_cm2": {"Al": 1.81, "Ca": 1.81}, "method": "Learned potentials made this structure. NEP89 quenched the two films, and PET-MAD relaxed them, and then, with every mass set to 25 u, melted the middle of the stack at 5000 K, held it at 3200 K for 4.5 ps, cooled it to 1400 K in 9 ps and then to 100 K, and relaxed it. r²SCAN at 500 eV (PAW, Γ point, dipole correction) then relaxed it for up to 12 steps, towards 0.12 eV/Å. Atoms tagged 0 stayed where the potentials put them, and those tagged 2 moved as one body. The undoped stacks' and crystalline oxides' values were calculated beforehand in the DFT code, with the same PAW files. A threshold shift is the vacuum step of a blank, which is the same stack with a layer of HfO₂, less this stack's. The blank's layer has as many cations as this one. What HSE06 adds to the blank is taken from a blank with eight. No cell was tested for whether bonds still join the silica to the hafnia.", "check_against_measurements": "At this dose the method failed its check. With La, Al and Y, mean shifts from the blank were 0.165 V off, where predicting no shift gives 0.166, though the three came out in the measured order. From the stack with no layer, which wasn't the check's zero, they were 0.05 V off. The measured values were interpolated or scaled from other doses, and the other elements and quantities are unchecked at this one. Measured with Al alone, in other stacks: +40 mV for each 10¹⁴/cm² (Suarez-Segovia et al., IEEE Electron Device Letters), and +0.12 V for 0.56 nm of its oxide (Zheng et al., IEEE Transactions on Electron Devices, 2022). No measured shift was compared for Ca.", "limits": "There is no silicon channel, gate metal or fixed charge, and the layer was put at the interface by hand. The potentials have no explicit long-range electrostatics. PET-MAD's energies favour large dipoles more than r²SCAN's do, so it probably exaggerates differences between layers. The slab's free faces can set its gap. The melt's height is fixed by an assumed volume for each oxide, which the added thickness mostly repeats.", "note": "This is one small glass. Its step scatters from glass to glass by 0.6 to 1.2 V, depending on the layer, so only the mean of many is a prediction. A state's shares are as the DFT code divides it among the atoms, and another division would give other shares.", "zero_of_the_shifts": "The blank only adds HfO₂ to HfO₂, which should shift nothing, yet its vacuum step lies 0.21 ± 0.05 V from that of the stack with no layer, for an unknown cause. So the zero of these shifts is unsure by about that much, and those from the blank were mostly more negative than the measured ones.", "threshold_shift_of_all_cells_V": {"mean": -0.305, "standard_error": 0.076, "cells": 128, "mean_from_the_stack_with_no_layer": -0.091}, "r2SCAN": {"vacuum_step_hafnia_less_silica_eV": 0.264, "slab_gap_eV": 3.206, "highest_filled_state_shares": {"O": 0.95, "Si": 0.0, "Hf": 0.05, "Ca": 0.0, "Al": 0.0}, "lowest_empty_state_shares": {"O": 0.58, "Si": 0.42, "Hf": 0.0, "Ca": 0.0, "Al": 0.0}, "threshold_shift_V": -1.593, "largest_force_left_eV_per_angstrom": 0.111, "dopants": {"Al": {"effective_coordination_number": 3.86, "oxygen_bond_angstrom": 1.78, "share_of_its_oxygens_on_Si": 0.38, "share_of_its_oxygens_on_Hf": 0.75}, "Ca": {"effective_coordination_number": 4.07, "oxygen_bond_angstrom": 2.282, "share_of_its_oxygens_on_Si": 0.57, "share_of_its_oxygens_on_Hf": 0.57}}, "Si_O_Si_bridges": 43, "oxygens_on_one_Si": 9, "O_O_bonds": 0}, "structure_from_the_learned_potentials": {"cell_angstrom": [10.5, 10.5, 28.0], "elements": "O Si O O Si O O O Si O O O Si Si O O Si O O Si Si Si O O O O O O O Si Si O O Si O Si Si O Si O O O O O O O Si O O Si O Si O Si O Si O O O Si O O O Si O O Si Si O O O O O O Hf O O Hf O Hf O Hf O O Hf O O O O O O Hf O O Hf Hf O O Hf O Hf O O O O O O Hf Hf Hf O Hf O Hf Hf O Hf O O O O Hf O O O Hf Hf O O Hf O O O Hf O O Hf O O O Hf O O O O O O O O Ca Al Al Ca", "tags": "111010011110011110000000011011011100110100001000111110100110100100001011222122221211212122112121111122112111112221121122112212211222121112221221111111111", "positions_angstrom": [[0.796, 8.207, 12.938], [10.454, 8.929, 14.125], [6.018, 6.184, 9.37], [5.727, 4.44, 7.58], [4.038, 6.42, 13.643], [9.86, 3.636, 6.18], [4.069, 10.345, 7.918], [9.198, 9.081, 10.894], [1.939, 0.897, 14.116], [6.854, 3.741, 9.849], [4.162, 4.85, 13.949], [3.89, 1.062, 5.576], [5.192, 7.603, 6.364], [5.258, 8.346, 11.833], [0.79, 4.735, 10.042], [3.214, 5.791, 9.403], [1.598, 6.013, 9.513], [2.062, 2.992, 5.929], [9.553, 6.292, 6.338], [6.739, 4.906, 8.737], [4.602, 10.347, 6.373], [10.162, 10.208, 6.806], [0.714, 2.523, 8.116], [4.682, 3.587, 5.492], [3.867, 2.398, 7.834], [8.309, 6.976, 12.565], [2.265, 0.827, 12.522], [0.279, 1.008, 6.008], [8.72, 1.891, 9.451], [8.871, 8.993, 9.377], [3.622, 2.554, 6.215], [1.309, 7.228, 10.562], [1.283, 2.342, 14.596], [8.307, 8.535, 12.227], [6.201, 0.14, 6.541], [4.479, 6.776, 9.208], [1.468, 6.973, 12.176], [2.061, 3.23, 11.614], [4.22, 1.172, 8.86], [3.332, 1.263, 10.203], [7.399, 4.626, 5.604], [4.439, 8.884, 5.666], [8.222, 4.952, 8.051], [5.248, 6.187, 5.569], [5.827, 1.373, 9.267], [1.017, 6.368, 8.045], [5.783, 4.693, 5.987], [9.318, 7.638, 8.673], [0.874, 5.506, 12.56], [0.684, 4.18, 11.601], [4.456, 9.465, 12.55], [2.084, 1.684, 11.173], [9.002, 9.341, 13.455], [8.778, 4.847, 6.504], [6.818, 8.891, 11.686], [7.301, 9.563, 7.043], [8.658, 9.953, 6.265], [8.918, 2.062, 15.115], [3.04, 6.83, 12.447], [10.303, 7.266, 7.429], [6.952, 1.757, 11.613], [10.142, 0.188, 8.36], [4.367, 7.405, 7.734], [7.106, 2.134, 10.069], [7.586, 9.566, 8.646], [0.325, 8.695, 6.775], [10.347, 1.604, 9.127], [0.586, 2.57, 6.5], [9.889, 3.392, 11.943], [6.732, 8.081, 6.641], [0.717, 1.26, 10.412], [4.601, 7.892, 10.393], [8.778, 9.493, 20.494], [5.279, 6.77, 20.693], [1.779, 8.244, 22.079], [7.276, 8.369, 18.132], [3.52, 1.848, 22.503], [0.025, 0.408, 20.973], [5.272, 4.241, 20.496], [0.025, 5.657, 20.98], [0.082, 5.201, 18.71], [5.281, 8.244, 22.083], [1.818, 5.349, 16.309], [1.669, 0.382, 16.903], [7.026, 0.406, 20.98], [3.281, 5.552, 18.709], [7.024, 1.846, 22.508], [0.982, 3.11, 16.945], [0.029, 9.539, 22.446], [1.776, 6.77, 20.691], [4.956, 7.88, 17.529], [8.632, 4.317, 18.26], [1.775, 1.52, 20.687], [0.027, 0.228, 18.891], [8.773, 2.993, 22.084], [1.594, 9.5, 18.368], [3.545, 10.277, 18.669], [3.656, 7.213, 14.968], [7.365, 1.65, 16.414], [5.266, 5.502, 16.536], [1.773, 2.992, 22.08], [7.032, 9.54, 22.456], [6.949, 4.723, 13.996], [7.122, 0.318, 18.878], [3.528, 7.1, 22.503], [5.453, 0.55, 16.922], [3.158, 2.502, 18.463], [5.55, 3.956, 15.239], [10.347, 1.511, 16.37], [3.572, 6.589, 16.868], [0.025, 1.845, 22.504], [3.526, 5.657, 20.978], [8.778, 6.77, 20.692], [3.541, 1.295, 16.923], [1.999, 4.071, 18.472], [8.775, 1.523, 20.691], [0.188, 6.737, 16.957], [8.856, 5.817, 16.872], [3.531, 9.542, 22.454], [0.03, 7.098, 22.507], [10.266, 8.207, 18.257], [8.805, 9.636, 18.399], [5.284, 9.491, 20.498], [5.276, 1.519, 20.694], [7.145, 5.519, 18.84], [8.78, 8.244, 22.081], [7.026, 5.655, 20.981], [9.045, 2.406, 17.713], [10.393, 7.926, 15.379], [3.526, 0.406, 20.977], [7.016, 4.288, 22.457], [1.782, 9.491, 20.493], [3.346, 0.7, 14.853], [5.273, 2.994, 22.082], [6.212, 2.074, 14.747], [2.031, 7.815, 17.384], [5.521, 9.598, 18.37], [8.767, 4.243, 20.499], [7.03, 7.096, 22.508], [1.773, 4.241, 20.497], [6.831, 6.699, 17.08], [0.018, 4.288, 22.453], [3.522, 4.291, 22.454], [3.653, 3.148, 15.933], [0.678, 10.376, 14.476], [5.481, 6.974, 12.887], [7.106, 7.256, 15.241], [8.838, 0.039, 16.639], [6.936, 3.523, 16.866], [8.174, 2.926, 13.173], [2.004, 3.681, 15.569], [7.111, 6.428, 13.73], [5.063, 0.93, 13.044]]}, "structure_after_r2SCAN": {"cell_angstrom": [10.5, 10.5, 28.0], "elements": "O Si O O Si O O O Si O O O Si Si O O Si O O Si Si Si O O O O O O O Si Si O O Si O Si Si O Si O O O O O O O Si O O Si O Si O Si O Si O O O Si O O O Si O O Si Si O O O O O O Hf O O Hf O Hf O Hf O O Hf O O O O O O Hf O O Hf Hf O O Hf O Hf O O O O O O Hf Hf Hf O Hf O Hf Hf O Hf O O O O Hf O O O Hf Hf O O Hf O O O Hf O O Hf O O O Hf O O O O O O O O Ca Al Al Ca", "tags": "111010011110011110000000011011011100110100001000111110100110100100001011222122221211212122112121111122112111112221121122112212211222121112221221111111111", "positions_angstrom": [[0.856, 8.226, 12.89], [10.525, 8.974, 14.07], [6.016, 6.18, 9.362], [5.727, 4.44, 7.58], [4.098, 6.431, 13.542], [9.86, 3.636, 6.18], [4.069, 10.345, 7.918], [9.241, 9.155, 10.853], [2.031, 0.919, 14.076], [6.848, 3.733, 9.839], [4.234, 4.869, 13.871], [3.89, 1.062, 5.576], [5.192, 7.603, 6.364], [5.3, 8.378, 11.782], [0.807, 4.729, 10.006], [3.223, 5.787, 9.396], [1.608, 6.014, 9.502], [2.062, 2.992, 5.929], [9.553, 6.292, 6.338], [6.739, 4.906, 8.737], [4.602, 10.347, 6.373], [10.162, 10.208, 6.806], [0.714, 2.523, 8.116], [4.682, 3.587, 5.492], [3.867, 2.398, 7.834], [8.373, 7.019, 12.44], [2.297, 0.816, 12.479], [0.279, 1.008, 6.008], [8.716, 1.888, 9.405], [8.904, 9.028, 9.345], [3.622, 2.554, 6.215], [1.307, 7.234, 10.529], [1.404, 2.376, 14.536], [8.36, 8.592, 12.178], [6.201, 0.14, 6.541], [4.479, 6.776, 9.208], [1.489, 6.972, 12.138], [2.044, 3.233, 11.596], [4.22, 1.172, 8.86], [3.312, 1.277, 10.169], [7.399, 4.626, 5.604], [4.439, 8.884, 5.666], [8.222, 4.952, 8.051], [5.248, 6.187, 5.569], [5.826, 1.372, 9.256], [1.017, 6.368, 8.045], [5.783, 4.693, 5.987], [9.318, 7.638, 8.673], [0.861, 5.515, 12.52], [0.678, 4.187, 11.562], [4.469, 9.47, 12.503], [2.085, 1.687, 11.158], [9.07, 9.384, 13.404], [8.778, 4.847, 6.504], [6.857, 8.956, 11.669], [7.301, 9.563, 7.043], [8.658, 9.953, 6.265], [9.058, 2.171, 15.086], [3.064, 6.786, 12.358], [10.303, 7.266, 7.429], [6.996, 1.734, 11.592], [10.142, 0.188, 8.36], [4.367, 7.405, 7.734], [7.113, 2.127, 10.054], [7.586, 9.566, 8.646], [0.325, 8.695, 6.775], [10.347, 1.604, 9.127], [0.586, 2.57, 6.5], [9.869, 3.401, 11.842], [6.732, 8.081, 6.641], [0.715, 1.248, 10.406], [4.634, 7.932, 10.345], [8.922, 9.628, 20.367], [5.423, 6.906, 20.566], [1.923, 8.38, 21.952], [7.406, 8.47, 17.987], [3.664, 1.984, 22.376], [0.169, 0.543, 20.846], [5.416, 4.376, 20.37], [0.169, 5.792, 20.853], [0.225, 5.32, 18.587], [5.425, 8.379, 21.957], [1.959, 5.414, 16.204], [1.799, 0.458, 16.796], [7.17, 0.542, 20.853], [3.436, 5.66, 18.582], [7.168, 1.981, 22.381], [1.13, 3.191, 16.877], [0.173, 9.675, 22.319], [1.92, 6.905, 20.564], [5.092, 7.981, 17.389], [8.762, 4.437, 18.162], [1.919, 1.656, 20.56], [0.158, 0.345, 18.744], [8.917, 3.128, 21.957], [1.723, 9.582, 18.258], [3.676, 10.362, 18.541], [3.748, 7.281, 14.837], [7.492, 1.729, 16.391], [5.398, 5.597, 16.404], [1.917, 3.127, 21.953], [7.176, 9.675, 22.329], [7.017, 4.767, 13.891], [7.267, 0.429, 18.737], [3.672, 7.236, 22.376], [5.572, 0.632, 16.82], [3.324, 2.593, 18.382], [5.652, 4.004, 15.181], [10.464, 1.604, 16.354], [3.71, 6.697, 16.751], [0.169, 1.981, 22.377], [3.67, 5.792, 20.851], [8.922, 6.906, 20.565], [3.66, 1.36, 16.853], [2.17, 4.166, 18.372], [8.919, 1.658, 20.564], [0.329, 6.8, 16.884], [8.98, 5.903, 16.746], [3.675, 9.678, 22.328], [0.174, 7.233, 22.38], [10.41, 8.29, 18.168], [8.943, 9.703, 18.293], [5.428, 9.626, 20.371], [5.42, 1.654, 20.567], [7.28, 5.65, 18.71], [8.924, 8.379, 21.954], [7.17, 5.791, 20.854], [9.156, 2.509, 17.66], [10.46, 7.981, 15.32], [3.67, 0.542, 20.85], [7.16, 4.424, 22.331], [1.926, 9.627, 20.366], [3.464, 0.742, 14.771], [5.417, 3.13, 21.956], [6.356, 2.129, 14.683], [2.163, 7.908, 17.259], [5.662, 9.686, 18.256], [8.911, 4.378, 20.373], [7.174, 7.232, 22.382], [1.917, 4.376, 20.37], [6.965, 6.8, 16.943], [0.162, 4.424, 22.327], [3.666, 4.427, 22.328], [3.773, 3.202, 15.843], [0.775, 10.398, 14.421], [5.533, 6.983, 12.775], [7.202, 7.342, 15.087], [8.963, 0.126, 16.546], [7.038, 3.609, 16.791], [8.214, 2.928, 13.156], [2.126, 3.74, 15.478], [7.183, 6.464, 13.611], [5.214, 0.869, 13.099]]}, "run_times": ["melt and quench of 2 cells with the learned potential PET-MAD, 64 runs (153 atoms): 3,004 to 7,152 s each on 4 vCPUs (AMD EPYC).", "r²SCAN relaxation, 128 runs (153 atoms): 80 to 699 s each on 16 vCPUs (AMD EPYC, Intel Xeon).", "HSE06 single point, 4 runs (153 atoms): 375 to 753 s each on 16 vCPUs (AMD EPYC, Intel Xeon)."]}